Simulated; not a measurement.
{"formula": "Sr2Cu4InGe3", "space_group": "P-4m2", "property": "orbital make-up of the electronic states", "method": {"name": "r²SCAN, with Löwdin's projections of the states", "program": "our DFT code", "known_error": "In our tests on 61 crystals, our DFT code and VASP agreed within 0.05 eV on a centre and 1 point on a share nine times in ten, but another choice of orbitals often changes a share by 10 to 60% of itself, and typically moves a centre by 0.1 eV, or by 0.3 for an early metal's d and 0.7 for a metal's p."}, "notes": ["Our DFT code projects the states on free atoms' orbitals, made orthogonal by Löwdin's method, and our own script averages over energy, so counts and shares are approximate.", "A shell's centre is the mean energy of the middle 80% of its filled states, over all its element's atoms, and its marks are the means around their 10% and 90% points. Its count includes its share of the bonds, so a formally empty shell has one too.", "Energies are from the Fermi level, and states are counted down to −12 eV, or −17 for In 5s, In 5p, Ge 4s and Ge 4p. A shell may have gaps between its marks, so its centre is a mean and needn't be a level. Weight in a distant band can pull a mark far out, and the centre too.", "Densities of states are of both spins, and are converged to about 5%, except beside narrow peaks and in dips. Those at the Fermi level are averaged over about 0.1 eV, so beside a steep edge they take in its tail.", "The rest of the states lies in shells that aren't named, such as most elements' outer s, or in no orbital, as between the atoms. Most metals' empty p shells aren't projected on, so their neighbours' counts and shares take in part of that weight.", "The empty d shell of Sr is projected on for the shares, and not for the counts.", "The d shell of Sr is wide enough to take in part of the neighbours' states, so its weight at the Fermi level can be too high.", "These states are calculated without spin–orbit coupling, which would split In 5p."], "structure": {"cell": {"a": 4.288, "c": 10.435}, "sites": [["Sr", "2g", 0, 0.5, 0.2365], ["Cu", "1a", 0, 0, 0], ["Cu", "1b", 0.5, 0.5, 0], ["Cu", "2g", 0, 0.5, 0.6438], ["In", "1c", 0.5, 0.5, 0.5], ["Ge", "1d", 0, 0, 0.5], ["Ge", "2g", 0, 0.5, 0.8794]], "relaxed_in": "r²SCAN", "starting_structure": "a calculated one from the Alexandria database"}, "values": {"filled_shells": {"Cu 3d": {"electrons_per_atom": 9.7, "centre_eV": -3.2, "lower_mark_eV": -3.9, "upper_mark_eV": -2.3}, "In 5s": {"electrons_per_atom": 1.3, "centre_eV": -5.6, "lower_mark_eV": -9.0, "upper_mark_eV": -1.5}, "In 5p": {"electrons_per_atom": 2.4, "centre_eV": -3.01, "lower_mark_eV": -8.6, "upper_mark_eV": -0.4}, "Ge 4s": {"electrons_per_atom": 1.6, "centre_eV": -8.47, "lower_mark_eV": -10.0, "upper_mark_eV": -2.9}, "Ge 4p": {"electrons_per_atom": 3.5, "centre_eV": -2.66, "lower_mark_eV": -5.1, "upper_mark_eV": -0.5}}, "states_at_the_fermi_level_per_eV_per_atom": 0.41, "mean_states_per_eV_per_atom_in_ranges_from_the_fermi_level": {"−1.5 to 0 eV": 0.48, "−0.3 to 0 eV": 0.44, "0 to 0.3 eV": 0.36, "0 to 1.5 eV": 0.31}, "shares_at_the_fermi_level_percent": {"Ge 4p": 41, "Sr 4d": 20, "Cu 3d": 15, "In 5p": 10, "Ge 4s": 3, "In 5s": 2, "the rest": 8}, "states_at_the_fermi_level_per_eV_per_atom_of_its_element": {"Sr 4d": 0.42, "Cu 3d": 0.15, "In 5s": 0.08, "In 5p": 0.42, "Ge 4s": 0.046, "Ge 4p": 0.57}}, "ground_state": {"method": "r²SCAN", "program": "our DFT code", "energy_above_hull_meV_per_atom": 50, "magnetic_order": "none"}, "notes_on_the_results": {"notes": ["Within 1.5 eV of the Fermi level the density of states, per eV and atom and averaged over about 0.1 eV, is highest (0.60) at −1.05 eV. Within 1.5 eV of the Fermi level it is lowest (0.23) at +1.20 eV."]}, "run_times": {"this_property": ["Our DFT code, r²SCAN single point with density of states, 2 runs (10 atoms, 256 k-points, 1,575-point k-mesh for the density of states): 21 to 33 s each on 16 vCPUs (AMD EPYC).", "Of these, the runs added for the analysis of the shells (methods run: r²SCAN) used 5.6 vCPU-minutes.", "Of these, the runs added for the analysis of the Fermi level (methods run: r²SCAN) used 8.8 vCPU-minutes.", "A calculation may also rest on runs that weren't added for it."]}}